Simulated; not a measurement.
{"formula": "Rb2KPu3O12", "space_group": "R-3m", "property": "refractive index and optical absorption", "method": {"name": "r²SCAN by independent particles, moved to HSE06's gap, without excitons, local fields, phonons or spin–orbit coupling", "program": "dft", "known_error": "We have no test on magnets, and in our tests on 54 other crystals with direct gaps over 1.2 eV, it missed the refractive index measured below the gap by 3% on average."}, "notes": ["Spin–orbit coupling, which is left out, splits a partly filled f shell, and may change the gap and this spectrum markedly.", "The onsets share the error of HSE06's gap. We have no test on such magnets, and in our tests on four magnetic dioxides of actinides HSE06 missed the measured gap by 0.3 eV on average.", "Coordinates of k are in the reciprocal axes of the conventional cell.", "The remaining notes are on the crystal's structure and ground state.", "A partly filled 5f shell has several states in r²SCAN, and a calculation can end in one that is up to 0.1 eV per atom above the lowest, with another gap and another ranking of the magnetic orders.", "r²SCAN puts the filled 5f levels of plutonium too high and the empty ones too low, so the real gap may be much wider than r²SCAN's, as it was by 1.5 to 2 eV in our tests of three dioxides.", "With spin–orbit coupling a gap in r²SCAN is usually too narrow, so it needn't be nearer the real one than the gap without.", "r²SCAN can choose the wrong magnetic order, or give one to a crystal that really has none."], "caution": "Some of these results are doubtful; see the notes after them.", "values": {"refractive_index_at_long_wavelengths": 2.15, "electronic_permittivity": 4.62, "refractive_index_at_589_nm": 2.33, "refractive_index_at_589_nm_by_polarisation": {"across c": 2.44, "along c": 2.09}, "birefringence_at_long_wavelengths": 0.19, "birefringence_at_589_nm": 0.361, "abbe_number": null, "onset_of_direct_absorption_at_1_per_μm_eV": 2.91, "onset_above_band_gap_eV": 0.42, "onset_of_direct_absorption_at_10_per_μm_eV": 2.98, "direct_absorption_at_589_nm_per_μm": 0, "efficiency_of_an_ideal_solar_cell_0.5_μm_thick_by_direct_absorption_percent": 5.9}, "structure": {"cell": {"a": 7.919, "c": 17.404}, "sites": [["Rb", "6c", 0, 0, 0.3939], ["K", "3a", 0, 0, 0], ["Pu", "9d", 0.5, 0, 0.5], ["O", "18h", 0.1286, 0.8714, 0.1448], ["O", "18h", 0.1375, 0.8625, 0.733]], "relaxed_in": "r²SCAN", "starting_structure": "a calculated one from the Alexandria database"}, "ground_state": {"method": "r²SCAN", "program": "dft", "energy_above_hull_meV_per_atom": 37, "magnetic_order": "ferrimagnetic", "kind_of_order_is_decided_in_this_method": false}, "notes_on_the_results": {"notes": ["Every transition is moved up by 1.31 eV, which makes the least direct gap 2.56 eV, as in HSE06. The band gap in HSE06 is 2.49 eV, and without phonons nothing is absorbed between the two.", "The transition across r²SCAN's least direct gap, at the zone-boundary point k = (0, 0, 1.5), is forbidden or nearly so: its Kane energy 2|p|²/m is under 0.01 eV. The first transition at that point whose mean Kane energy is 1 eV or more lies 2.02 eV higher.", "Direct absorption that is under 1 per μm, but can still matter in a thick piece, begins at the least direct gap of 2.56 eV.", "Some polarisation reaches 1 per μm at 2.89 eV, and at 3.22 eV all of them do, a spread of 0.33 eV. By axis, it is first reached at 2.90 eV across c and 3.22 eV along c.", "Up to 10 eV, the mean ε₂, smoothed by 0.1 eV, has peaks of 6.2 at 3.4 eV and 3.2 at 6.7 eV.", "The mean index rises by 0.2058 from 656 to 486 nm, for an Abbe number of 6.5, which doesn't count, since the crystal absorbs at or near those wavelengths.", "Sunlight (AM1.5G) offers 6.3 mA/cm² above the band gap of 2.49 eV, of which a film 500 nm thick on a mirror, with no reflection at its front, absorbs 3.0 by direct transitions. With only the radiative loss of a perfect absorber with that gap, a film's efficiency would be 5.9%. That is as uncertain as the absorption near the edge.", "The shift exceeds the gap that it corrects, so the strength of the absorption near the edge is uncertain. Where that absorption is strong, the index is uncertain too, even at long wavelengths. In a magnet one shift for all transitions is crude, and those within an ion's own shell, which colour many such crystals, are missing. With Pu, spin–orbit coupling could lower the edge by anything from almost nothing to about 1.2 eV, and no value from this spectrum is corrected for that. If p, d or f levels of Pu form a band edge, spin–orbit coupling mixes them, which can brighten a weak or forbidden transition, though not one that parity forbids, and can shrink the spread between polarisations. r²SCAN misplaces the f levels of Pu, so the transitions from or to them are unreliable.", "The order of its spins splits polarisations that the given structure makes alike, so the spread of the onsets is unsure, and the birefringence may owe something to that order.", "The remaining notes are on the crystal's structure and ground state.", "The ground state's moments on plutonium are the spins alone, without the orbital moments that spin–orbit coupling brings. The real moments on plutonium, and their order, may be quite different, or they may vanish.", "The magnetic order is undecided, since the lowest states are too close to rank with confidence."]}, "run_times": {"this_property": ["HSE06 single point with band energies, 2 runs (18 atoms, 3×3×3 k-mesh, bands at 6 k-points, spin-polarised): 4.8 to 5.5 min each on 16 vCPUs (Intel Xeon).", "PBEsol+U single point, 2 runs (18 atoms, 2×2×2 k-mesh, spin-polarised): 13 to 26 s each on 4 vCPUs.", "PBEsol+U search for the lowest filling of the orbitals (18 atoms, 2×2×2 k-mesh, spin-polarised, light settings): 13 s on 4 vCPUs (AMD EPYC).", "r²SCAN single point with independent-particle optics, 2 runs (18 atoms, 196 k-points, spin-polarised): 1.8 min (1 k-point for the optics, 61 empty bands) and 25 min (99 empty bands, k·p interpolation between the k-points) on 16 vCPUs (Intel Xeon).", "Together these used 9.9 vCPU-hours."]}}